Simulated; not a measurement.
{"formula": "SrCaMgSbP", "space_group": "Cmc2_1", "property": "Raman spectrum", "method": {"name": "harmonic modes at Γ, from force constants by displacements in r²SCAN+rVV10, and Born charges and Raman tensors by perturbation theory in r²SCAN, with Placzek's formula for a powder's areas at 532 nm and 300 K, off resonance", "program": "The DFT code, with our own scripts for the modes, their symmetries and their areas", "known_error": "In our tests on 40 insulators, half of 110 measured Raman lines were met within 1.4%, and nine in ten within 7%; the line of largest area was the one that is measured strongest in 8 of 10 crystals (whose spectra we took from memory), and no efficiency was set against a measured one."}, "notes": ["Strongest means of largest area. Widths aren't calculated, and a narrow line may stand taller.", "Only a few kinds of bond are examined in naming a mode's motion, so it may also stretch others.", "Stability away from Γ wasn't calculated.", "The values leave out spin–orbit coupling.", "The remaining notes are on the crystal's structure and ground state.", "The gap in r²SCAN+rVV10 is typically 20 to 30% too narrow, by our tests."], "caution": "Some of these results are doubtful; see the notes after them.", "structure": {"cell": {"a": 4.42, "b": 16.774, "c": 7.64}, "sites": [["Sr", "4a", 0, 0.2158, 0], ["Ca", "4a", 0, 0.0372, 0.3718], ["Mg", "4a", 0, 0.4034, 0.2028], ["Sb", "4a", 0, 0.4323, 0.5782], ["P", "4a", 0, 0.1656, 0.6154]], "relaxed_in": "r²SCAN+rVV10", "starting_structure": "a calculated one from the Open Quantum Materials Database"}, "values": {"lines_allowed_by_symmetry": 27, "strongest_line_cm-1": 56, "strongest_line_percent_of_area": 17, "strongest_line_efficiency_1e-9_per_cm_per_sr": 440, "total_efficiency_1e-9_per_cm_per_sr": 2600, "lines": [{"frequency_cm-1": 56, "symmetry": "A1", "area_percent_of_strongest": 100, "kinetic_energy_and_motion": "Sb 45%, Sr 44%"}, {"frequency_cm-1": 85, "symmetry": "A2", "area_percent_of_strongest": 5, "kinetic_energy_and_motion": "Sr 56%, Sb 42%"}, {"frequency_cm-1": 96, "symmetry": "B2", "area_percent_of_strongest": "<1", "kinetic_energy_and_motion": "Sr 53%, Sb 30%"}, {"frequency_cm-1": 99, "symmetry": "B1", "area_percent_of_strongest": 2, "kinetic_energy_and_motion": "Sr 57%, Sb 33%"}, {"frequency_cm-1": 101, "symmetry": "A1", "area_percent_of_strongest": 13, "kinetic_energy_and_motion": "Sr 49%, Sb 35%"}, {"frequency_cm-1": 111, "symmetry": "A2", "area_percent_of_strongest": 42, "kinetic_energy_and_motion": "Sb 57%, Sr 39%"}, {"frequency_cm-1": 113, "symmetry": "A1", "area_percent_of_strongest": 1, "kinetic_energy_and_motion": "Sr 46%, Ca 23%, Sb 18%"}, {"frequency_cm-1": 113, "symmetry": "B2", "area_percent_of_strongest": 2, "kinetic_energy_and_motion": "Sb 49%, Sr 42%"}, {"frequency_cm-1": 127, "symmetry": "B2", "area_percent_of_strongest": 4, "kinetic_energy_and_motion": "Sb 50%, Sr 41%"}, {"frequency_cm-1": 141, "symmetry": "A1", "area_percent_of_strongest": 30, "kinetic_energy_and_motion": "Ca 52%, Sb 32%"}, {"frequency_cm-1": 148, "symmetry": "B1", "area_percent_of_strongest": 10, "kinetic_energy_and_motion": "Mg 28%, P 24%, Sb 20%"}, {"frequency_cm-1": 155, "symmetry": "A2", "area_percent_of_strongest": 8, "kinetic_energy_and_motion": "P 49%, Mg 43%"}, {"frequency_cm-1": 165, "symmetry": "B2", "area_percent_of_strongest": 17, "kinetic_energy_and_motion": "Ca 61%, P 20%"}, {"frequency_cm-1": 168, "symmetry": "A2", "area_percent_of_strongest": 5, "kinetic_energy_and_motion": "Ca 97%"}, {"frequency_cm-1": 174, "symmetry": "A1", "area_percent_of_strongest": 70, "kinetic_energy_and_motion": "Ca 76%, Sb 20%"}, {"frequency_cm-1": 177, "symmetry": "B2", "area_percent_of_strongest": 11, "kinetic_energy_and_motion": "Ca 38%, Mg 36%"}, {"frequency_cm-1": 184, "symmetry": "A1", "area_percent_of_strongest": 100, "kinetic_energy_and_motion": "P 63%, Sr 18%, Mg 16%"}, {"frequency_cm-1": 194, "symmetry": "B1", "area_percent_of_strongest": 8, "kinetic_energy_and_motion": "Ca 62%, P 18%"}, {"frequency_cm-1": 200, "symmetry": "B2", "area_percent_of_strongest": 4, "kinetic_energy_and_motion": "P 55%, Sr 17%"}, {"frequency_cm-1": 213, "symmetry": "A1", "area_percent_of_strongest": 39, "kinetic_energy_and_motion": "Mg 85%"}, {"frequency_cm-1": 238, "symmetry": "A1", "area_percent_of_strongest": 11, "kinetic_energy_and_motion": "P 70%, Mg 19%"}, {"frequency_cm-1": 247, "symmetry": "B2", "area_percent_of_strongest": 3, "kinetic_energy_and_motion": "P 71%, Ca 26%"}, {"frequency_cm-1": 258, "symmetry": "B2", "area_percent_of_strongest": "<1", "kinetic_energy_and_motion": "Mg 53%, Ca 39%"}, {"frequency_cm-1": 282, "symmetry": "B2", "area_percent_of_strongest": 4, "kinetic_energy_and_motion": "Mg 79%, P 17%"}, {"frequency_cm-1": 302, "symmetry": "A1", "area_percent_of_strongest": 92, "kinetic_energy_and_motion": "Mg 58%, P 31%"}, {"frequency_cm-1": 312, "symmetry": "A2", "area_percent_of_strongest": 5, "kinetic_energy_and_motion": "Mg 54%, P 45%; stretches Mg–P"}, {"frequency_cm-1": 312, "symmetry": "B1", "area_percent_of_strongest": 2, "kinetic_energy_and_motion": "Mg 54%, P 45%; stretches Mg–P"}], "optical_modes_by_where_symmetry_allows_them": {"Raman": "5A2", "Raman and infrared": "9A1 + 4B1 + 9B2"}, "mean_electronic_permittivity": 7.92}, "ground_state": {"method": "r²SCAN+rVV10", "program": "dft", "energy_above_hull_meV_per_atom": 15, "magnetic_order": "none"}, "notes_on_the_results": {"notes": ["The line at 184 cm⁻¹ is 100% as strong as the strongest, so a small error could make them change places.", "In the vibration at 56 cm⁻¹, with the largest move of an atom taken as 0.1 Å, the first-order changes of length include +0.02 Å for Ca–P (2.85 Å long), −0.02 to −0.01 Å for Mg–Sb (2.91 to 2.92 Å long), 0.00 to +0.02 Å for Sr–P (3.06 to 3.10 Å long, and changing most at 3.06), −0.03 to 0.00 Å for Ca–Sb (3.19 to 3.24 Å long, and changing most at 3.24) and −0.02 Å for Sr–Sb (3.38 Å long).", "With a least direct gap of only 1.36 eV in r²SCAN+rVV10, the Raman strengths are rough, and in our test a gap of 1.2 eV gave ZnO the wrong strongest line. They grow fast as a gap narrows, so any error in the gap shows in them, and a laser of 2.33 eV that is near the real gap, or above it, gives other strengths, by resonance.", "Polar modes are given at their transverse frequencies, with only the Raman area that is scattered within about 15 cm⁻¹ of those. Their longitudinal and oblique waves scatter at other frequencies, up to 346 cm⁻¹, and are left out of the lines, the total and the shares."]}, "run_times": {"this_property": ["r²SCAN+rVV10 finite-difference Γ-point phonons with their ground state (10 atoms, 80 k-points): 89 s on 16 vCPUs (AMD EPYC).", "r²SCAN DFPT permittivity and Born charges with their ground state (10 atoms, 80 k-points, further k-points of its own for the field's response): 38 s on 16 vCPUs (AMD EPYC).", "r²SCAN DFPT Raman tensors and χ⁽²⁾ with their ground state (10 atoms, 75 k-points, 600-point k-mesh for the density and further k-points of its own for the field's response): 8.2 min on 16 vCPUs (Intel Xeon).", "Together these used 2.8 vCPU-hours."]}}